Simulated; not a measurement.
{"formula": "BaHf(PO4)2", "space_group": "C2/m", "property": "band gap under pressure", "method": {"name": "r²SCAN, from cells of slightly less and more volume with the shape and atoms relaxed, at 0 K", "program": "dft", "known_error": "In our tests of r²SCAN on nine mostly stiff crystals without moments, the gap's dE/d ln V was on average 1.0 eV from the measured one and its dE/dP 7 meV per GPa, though a soft crystal's error per GPa can be many times that."}, "notes": ["The slopes leave out spin–orbit coupling, which can change them.", "The remaining notes are on the crystal's structure and ground state.", "The gap in r²SCAN is typically 20 to 30% too narrow, by our tests."], "caution": "Some of these results are doubtful; see the notes after them.", "values": {"gap_slope_with_pressure_meV_per_GPa": 64.3, "gap_slope_with_log_volume_eV": -3.49, "least_direct_gap_slope_with_log_volume_eV": null, "hydrostatic_bulk_modulus_GPa": 54.3}, "structure": {"cell": {"a": 8.546, "b": 5.313, "c": 7.892, "beta": 93.46}, "sites": [["Ba", "2a", 0, 0, 0], ["Hf", "2c", 0, 0, 0.5], ["P", "4i", 0.3636, 0, 0.719], ["O", "4i", 0.2282, 0, 0.5828], ["O", "4i", 0.313, 0, 0.8991], ["O", "8j", 0.0349, 0.2637, 0.3111]], "relaxed_in": "r²SCAN", "starting_structure": "a calculated one from the Materials Project"}, "ground_state": {"method": "r²SCAN", "program": "dft", "energy_above_hull_meV_per_atom": 0, "band_gap_eV": 5.62, "band_gap_with_spin_orbit_eV": 5.6, "magnetic_order": "none"}, "notes_on_the_results": {"notes": ["With 2% less and more volume (steps of 0.02 in ln V), and the shape and atoms relaxed, the pressure changes by +1.10 and −1.08 GPa, which is a bulk modulus of 54.3 GPa. Each 1% of volume changes a by 0.63%, b by 0.07% and c by 0.28%, and the angles too.", "The r²SCAN gap changes by +69 meV when squeezed and by −71 meV when stretched, so dE/d ln V is −3.49 eV and dE/dP is 64.3 meV per GPa.", "The least direct gap changes by +30 meV when squeezed and by −70 meV when stretched. Those make no single slope. The squeezed side alone gives a dE/d ln V of −1.49 eV and the stretched side −3.48, and neither counts as a result."]}, "run_times": {"this_property": ["r²SCAN relaxation in a fixed cell, 7 runs (12 atoms, 240 k-points): from 12 s (4 steps) to 20 s (6 steps) on 16 vCPUs (AMD EPYC), summing to 1.7 min.", "r²SCAN single point with band energies, 3 runs (12 atoms, 48 k-points, bands at 55 k-points): 12 s each on 4 vCPUs (AMD EPYC), summing to 36 s.", "Together these used 29 vCPU-minutes."]}}